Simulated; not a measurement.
{"formula": "SrPdIn2Si", "space_group": "I4mm", "property": "electric field gradients and quadrupole couplings", "method": {"name": "r²SCAN", "program": "our DFT code", "known_error": "In our tests on 74 crystals, 83 quadrupole couplings of various elements lay typically 10% from the measured ones, and within 25% four times in five, though small ones can be far off."}, "notes": ["The gradients are for atoms at rest. Vzz is the tensor's principal value of largest size. A coupling is the size of eQVzz/h, for the isotope's tabulated quadrupole moment Q (Stone, IAEA, INDC(NDS)-0833, 2021).", "Spin–orbit coupling is left out, which can move the gradients at and beside In. In our tests it moved some heavy elements' by next to nothing, and Bi's in Bi₂Se₃ by over half.", "The gradient at Pd is what is left of large parts that cancel. In our repeats of gradients over 0.3 × 10²¹ V/m² that passed our other checks, our DFT code's and VASP's sizes differed by over a quarter at 3 of 36 sites of Pd and 12 of 55 of Pt."], "caution": "Some of these results are doubtful; see the notes after them.", "values": {"sites": {"Sr": {"Vzz_1e21_V_per_m2": 4.84, "asymmetry": 0.0, "isotope": "87Sr", "quadrupole_coupling_size_MHz": 35.7, "highest_NQR_line_MHz": 5.95}, "Pd": {"Vzz_1e21_V_per_m2": -5.62, "asymmetry": 0.0, "isotope": "105Pd", "quadrupole_coupling_size_MHz": 89.6, "highest_NQR_line_MHz": 26.9}, "In": {"Vzz_1e21_V_per_m2": 8.17, "asymmetry": 0.7, "Vzz_axis": "at right angles to c", "isotope": "115In", "quadrupole_coupling_size_MHz": 153, "highest_NQR_line_MHz": 24.4}, "Si": {"Vzz_1e21_V_per_m2": -1.9, "asymmetry": 0.0}}}, "structure": {"cell": {"a": 4.449, "c": 11.624}, "sites": [["Sr", "2a", 0, 0, 0], ["Pd", "2a", 0, 0, 0.3873], ["In", "4b", 0, 0.5, 0.249], ["Si", "2a", 0, 0, 0.5917]], "relaxed_in": "r²SCAN", "starting_structure": "a guess, made by putting other elements into a known structure and scaling its cell"}, "ground_state": {"method": "r²SCAN", "program": "our DFT code", "energy_above_hull_meV_per_atom": 21, "magnetic_order": "none"}, "notes_on_the_results": {"notes": ["By Löwdin's projections, In's p orbital along the axis of Vzz holds 0.59 electrons, and the two across it 0.72 each on average. These counts move charge from anions to cations, so they compare only between sites with like neighbours, and to about 0.03 electron. In our tests an imbalance of under 0.2 electron followed the gradient poorly.", "At Sr, Pd and Si, a coarser mesh of k-points may change the gradient by up to a quarter, or by 0.04 × 10²¹ V/m² where it is small."]}, "run_times": {"this_property": ["Our DFT code, r²SCAN single point with electric field gradients (5 atoms, 3,888 k-points): 12 s on 16 vCPUs (AMD EPYC).", "Our DFT code, r²SCAN single point with electric field gradients (5 atoms, 1,600 k-points): 19 s on 4 vCPUs (AMD EPYC).", "Our DFT code, r²SCAN single point (5 atoms, 864 k-points): 21 s on 4 vCPUs (AMD EPYC).", "Together these used 5.9 vCPU-minutes."]}}